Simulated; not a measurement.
{"title": "On HfF₄(100), SiI₄ hands one I to one Hf atom, and leaves with one of the surface's halogen atoms", "sort": "barrier of a ligand exchange", "process": "A model of a step in thermal atomic layer etching. Materials and reagents are varied systematically, so this pair needn't be a known or workable etch.", "equation": "F* + SiI₄ → I* + SiFI₃", "notation": "A star marks what is bound to the surface. Each gas is the one written molecule, though some would condense or form dimers, as those of Al and Ga do strongly.", "surface": "HfF₄(100). The reacting atom is one of the top Hf atoms, chosen for its low coordination. It starts with 6 F as neighbours, of which 1 F is terminal. Only paths that hand the ligand to that atom were searched.", "series": [{"series": "On fluorides and fluorinated surfaces, SiI₄ hands one I to a metal atom, and leaves with one of the surface's halogen atoms", "what_changes": "the surface", "here": "HfF₄(100)"}, {"series": "On HfF₄(100), a reagent hands one I to one Hf atom, and leaves with one of the surface's halogen atoms", "what_changes": "the reagent", "here": "SiI₄"}, {"series": "On HfF₄(100), SiL₄ hands one L to one Hf atom, and leaves with one of the surface's halogen atoms", "what_changes": "the ligand L", "here": "I"}], "method": {"slab": "The slab was cut from the crystal, at r²SCAN+rVV10's lattice, as a stoichiometric and nonpolar one whose ending the learned potential PET-MAD chose. Both its sides were relaxed in r²SCAN+rVV10 before its lowest atoms were held. For this record DFT relaxed all but the 54 held atoms of the slab's 160 (Hf₃₂F₁₂₈), in a periodic cell of 12.51 by 12.51 Å at 104° (1.52 nm²) that is 32.5 Å high.", "dft": "Plane-wave PAW DFT, with a cutoff of 570 eV (around which the plane waves fade out), the Γ point alone, Gaussian smearing of 0.02 eV and a dipole correction. Each gas is one molecule in a box, at the same cutoff. Structures were converged on r²SCAN+rVV10's own forces, to 0.03 eV/Å unless a doubt says otherwise, by our optimiser, in which a learned potential only chooses the next point. Each energy is then a single point with a search for lower electronic states, magnetic ones included. The values in HSE06-D3(BJ), rev-vdW-DF2, RPBE and ωB97M-V are such single points on r²SCAN+rVV10's structures, and not those methods' own minima or saddles. RPBE has no dispersion term, so can put a state that dispersion binds, as it does a large adsorbed molecule, far too high.", "search": "Paths were searched with the potential PET-MAD (PET-MAD-S 1.6, learned from r²SCAN without spin), with D3(BJ) added. From 60 choices of reacting atoms it relaxed 213 poses with the bonds half made, tried to climb from 32 of them to saddles, and drove the bonds from 20 other starts, and found 45 paths, repeats included. The choices were of these sorts: Si goes to a terminal F of the same Hf atom; Si goes to a terminal F that isn't bonded to that Hf atom; Si goes to a bridging F of the same Hf atom; Si goes to a bridging F that isn't bonded to that Hf atom. 6 of the lowest paths were then tried in DFT. The record gives one that runs downhill from the gas if there is one, and otherwise the lowest, preferring those without side reactions. Each saddle has a negative curvature in DFT, and was followed down on both sides. A lower path, or another reaction altogether, may exist. Any barrier between the gas and the path's start wasn't searched for in DFT. Where a path's products lie above its saddle, it was ranked mostly by their energy in the potential. The potential also searched for deeper bound states, from about 30 starts in which the ligand had already passed. In r²SCAN+rVV10, none had a rise to the products over 0.1 eV above the path's largest.", "zero_point_terms": "They are harmonic, from the vibrations of 14 atoms at and around the reacting bonds, with all the others held.", "warnings": "The optimiser's points go through the program's interface for dynamics, which can warn of a trajectory's energy whenever the search jumps to an unrelated structure. A real change of electronic state at a given structure shows against its single point, and is then listed as a doubt."}, "known_errors": ["This sort missed our check against the temperatures at which chlorosilanes begin to exchange Cl for F on fluoride powders, which tests only an order. Over 14 cases, the path's highest point over the free reagent in r²SCAN+rVV10 put 16 of 22 like pairs (73%) in the measured order, where the mark was 75% and chance gives 50%. No other reagent or sort of surface was tested. Si(CH₃)₄, which doesn't react, lay above SiCl₄ on 5 of the 5 fluorides that have both values, where the mark was 5 of 6. No single step's measured barrier was found.", "A search with twice the effort and another seed led DFT to a highest saddle or a product over 0.1 eV lower in 8 of 28 repeated cases (by up to 1.19 eV), and to another sort of outcome in 3. On bare oxides alone, it found a lower one in 4 of 7. A finer k-mesh changed 14 cases' energies by 0.003 eV on average (0.4% of their mean size), and by at most 0.01.", "Molecules and crystals passed our check of the changes between like cases, against measured or tabulated enthalpies, which include the vibrations that these energies lack. r²SCAN+rVV10's mean errors, with their shares of the enthalpies' mean size, were 0.17 eV (5%) for 19 sublimations of halides, 0.10 eV (9%) for 13 gaseous dimers and adducts, 0.31 eV (33%) for 9 gas reactions that each exchange two to four F for Cl (half of it from InF₃ alone) and 0.33 eV (35%) for 4 reactions that form gaseous acetylacetonates. In the first two groups its values mostly lie above the enthalpies. On r²SCAN+rVV10's structures the four shares were 4, 8, 50 and 52% in HSE06-D3(BJ); 11, 10, 39 and 46% in rev-vdW-DF2; 43, 42, 41 and 53% in RPBE; 4, 5, 35 and 24% in ωB97M-V.", "Energies are electronic ones, extrapolated to no smearing, with no zero-point, thermal or entropy terms and no spin–orbit coupling. They hold for this slab and coverage, and the slab's size wasn't varied for this case."], "doubts": ["Some of these results are doubtful; see the notes after them."], "reacting_bonds": {"site_and_mechanism": "Si goes to a terminal F that isn't bonded to that Hf atom", "bonds_to_form": ["I164–Hf30", "Si161–F145"], "bonds_to_break": ["Si161–I164"], "bonds_free_to_break_or_stay": ["F145–Hf24"]}, "outcome": "One saddle was found on the path.", "values": [{"quantity": "barrier", "definition": "The energy of the saddle less that of the adsorbed complex. The path itself starts 0.19 eV above the latter, and no barrier between those two was calculated.", "eV": {"r²SCAN+rVV10": 0.88, "HSE06-D3(BJ)": 0.96, "rev-vdW-DF2": 0.99, "RPBE": 1.47, "ωB97M-V": 0.89}, "agreement": "The slab's 4 methods with dispersion span 0.11 eV, or 12% of r²SCAN+rVV10's value.", "zero_point_term_to_add_eV": {"r²SCAN+rVV10": 0.0}}, {"quantity": "saddle's energy from the gas", "definition": "The energy of the saddle less that of the reactants apart. It's negative where the saddle lies below the gas's level.", "eV": {"r²SCAN+rVV10": 0.18, "HSE06-D3(BJ)": 0.17, "rev-vdW-DF2": 0.5, "RPBE": 1.97, "ωB97M-V": 0.16}, "agreement": "The slab's 4 methods with dispersion agree on the sign, and span 0.34 eV, or 189% of r²SCAN+rVV10's value. RPBE, without dispersion, has the same sign as r²SCAN+rVV10.", "zero_point_term_to_add_eV": {"r²SCAN+rVV10": 0.01}}, {"quantity": "reverse barrier", "definition": "The energy of the saddle less that of the path's end.", "eV": {"r²SCAN+rVV10": 0.87, "HSE06-D3(BJ)": 0.89, "rev-vdW-DF2": 0.83, "RPBE": 1.11, "ωB97M-V": 0.94}, "agreement": "The slab's 4 methods with dispersion span 0.11 eV, or 13% of r²SCAN+rVV10's value.", "zero_point_term_to_add_eV": {"r²SCAN+rVV10": -0.01}}, {"quantity": "largest rise", "definition": "Each method's own largest rise from one state to a later one, between the reactants and the products, among the states that it calculated. In r²SCAN+rVV10 it's from the adsorbed complex to the products apart.", "eV": {"r²SCAN+rVV10": 0.9, "HSE06-D3(BJ)": 1.03, "rev-vdW-DF2": 0.99, "RPBE": 1.97, "ωB97M-V": 0.97}, "agreement": "The slab's 4 methods with dispersion span 0.13 eV, or 14% of r²SCAN+rVV10's value.", "zero_point_term_to_add_eV": {"r²SCAN+rVV10": 0.0}}, {"quantity": "adsorption energy", "definition": "The energy of the adsorbed complex less that of the reactants apart. It's negative where the gas binds, before it reacts. Only places near the reacting sites were searched.", "eV": {"r²SCAN+rVV10": -0.7, "HSE06-D3(BJ)": -0.79, "rev-vdW-DF2": -0.49, "RPBE": 0.5, "ωB97M-V": -0.73}, "agreement": "The slab's 4 methods with dispersion agree on the sign, and span 0.30 eV, or 43% of r²SCAN+rVV10's value. RPBE, without dispersion, has the opposite sign to r²SCAN+rVV10.", "zero_point_term_to_add_eV": {"r²SCAN+rVV10": 0.02}}, {"quantity": "reaction energy", "definition": "The energy of the products apart less that of the reactants apart. It's negative where the step releases energy. The surface after was relaxed from this path's end, and may not be in its lowest form.", "eV": {"r²SCAN+rVV10": 0.2, "HSE06-D3(BJ)": 0.24, "rev-vdW-DF2": 0.33, "RPBE": 0.56, "ωB97M-V": 0.19}, "agreement": "The slab's 4 methods with dispersion agree on the sign, and span 0.14 eV, or 70% of r²SCAN+rVV10's value. RPBE, without dispersion, has the same sign as r²SCAN+rVV10.", "zero_point_term_to_add_eV": {"r²SCAN+rVV10": 0.01}}, {"quantity": "reaction energy before anything leaves", "definition": "The energy of the path's end less that of the reactants apart.", "eV": {"r²SCAN+rVV10": -0.69, "HSE06-D3(BJ)": -0.72, "rev-vdW-DF2": -0.33, "RPBE": 0.86, "ωB97M-V": -0.78}, "agreement": "The slab's 4 methods with dispersion agree on the sign, and span 0.45 eV, or 65% of r²SCAN+rVV10's value. RPBE, without dispersion, has the opposite sign to r²SCAN+rVV10.", "zero_point_term_to_add_eV": {"r²SCAN+rVV10": 0.03}}, {"quantity": "desorption energy of what leaves", "definition": "The energy of the products apart less that of the path's end. It includes the surface's relaxation afterwards, and no barrier to it was searched for.", "eV": {"r²SCAN+rVV10": 0.89, "HSE06-D3(BJ)": 0.96, "rev-vdW-DF2": 0.66, "RPBE": -0.3, "ωB97M-V": 0.97}, "agreement": "The slab's 4 methods with dispersion agree on the sign, and span 0.31 eV, or 35% of r²SCAN+rVV10's value. RPBE, without dispersion, has the opposite sign to r²SCAN+rVV10.", "zero_point_term_to_add_eV": {"r²SCAN+rVV10": -0.01}}, {"quantity": "reaction energy once the surface has settled", "definition": "The same equation's energy, with the surface after in the lowest form that a separate search found for the ligand on that atom. It was relaxed by DFT, at a cutoff of 570 eV throughout, and no path to it was calculated. This record's doubts don't cover that form.", "eV": {"r²SCAN+rVV10": -0.18, "rev-vdW-DF2": -0.08, "RPBE": 0.11, "HSE06-D3(BJ)": -0.15, "ωB97M-V": -0.19}, "agreement": "The slab's 4 methods with dispersion agree on the sign, and span 0.11 eV, or 61% of r²SCAN+rVV10's value. RPBE, without dispersion, has the opposite sign to r²SCAN+rVV10."}], "rate_constants": {"about": "log₁₀ of rates in s⁻¹ over one saddle at one site, by harmonic transition-state theory. Each takes its method's energies, and r²SCAN+rVV10's quantum vibrations of the atoms that the zero-point terms cover, with those under 50 cm⁻¹ raised to that. The spread is that of the methods with dispersion. It isn't the whole error, since tunnelling, other paths, anharmonic motion and the other atoms' entropy are left out. None is given where a barrier is too low for the theory, or from a molecule that the method binds by under 3kT. They haven't been checked against measurements, and aren't rates of growth or etching.", "tables": [{"of": "From the gas over the saddle. It's for a free site and an ideal gas at 1 Torr, and holds while adsorbed molecules mostly desorb again. None is given where they would mostly fill the site.", "rates": [{"celsius": 150, "log10_per_second": {"r²SCAN+rVV10": -4.0, "HSE06-D3(BJ)": -3.9, "rev-vdW-DF2": -7.8, "RPBE": -25.3, "ωB97M-V": -3.8}, "spread_in_decades": 4.0}, {"celsius": 250, "log10_per_second": {"r²SCAN+rVV10": -3.5, "HSE06-D3(BJ)": -3.4, "rev-vdW-DF2": -6.5, "RPBE": -20.7, "ωB97M-V": -3.3}, "spread_in_decades": 3.2}, {"celsius": 350, "log10_per_second": {"r²SCAN+rVV10": -3.0, "HSE06-D3(BJ)": -2.9, "rev-vdW-DF2": -5.6, "RPBE": -17.5, "ωB97M-V": -2.9}, "spread_in_decades": 2.7}]}, {"of": "From the adsorbed complex over the saddle. The molecule can desorb instead, so this doesn't rank gases by how readily they react.", "rates": [{"celsius": 150, "log10_per_second": {"r²SCAN+rVV10": 1.4, "HSE06-D3(BJ)": 0.4, "rev-vdW-DF2": 0.2, "RPBE": null, "ωB97M-V": 1.3}, "spread_in_decades": 1.2}, {"celsius": 250, "log10_per_second": {"r²SCAN+rVV10": 3.4, "HSE06-D3(BJ)": 2.6, "rev-vdW-DF2": 2.4, "RPBE": null, "ωB97M-V": 3.3}, "spread_in_decades": 1.0}, {"celsius": 350, "log10_per_second": {"r²SCAN+rVV10": 4.8, "HSE06-D3(BJ)": 4.1, "rev-vdW-DF2": 3.9, "RPBE": null, "ωB97M-V": 4.7}, "spread_in_decades": 0.9}]}, {"of": "Backwards from the path's end over the saddle. The molecule can desorb instead, so this doesn't rank gases by how readily they react.", "rates": [{"celsius": 150, "log10_per_second": {"r²SCAN+rVV10": 2.0, "HSE06-D3(BJ)": 1.7, "rev-vdW-DF2": 2.5, "RPBE": null, "ωB97M-V": 1.1}, "spread_in_decades": 1.4}, {"celsius": 250, "log10_per_second": {"r²SCAN+rVV10": 3.9, "HSE06-D3(BJ)": 3.7, "rev-vdW-DF2": 4.3, "RPBE": null, "ωB97M-V": 3.2}, "spread_in_decades": 1.1}, {"celsius": 350, "log10_per_second": {"r²SCAN+rVV10": 5.2, "HSE06-D3(BJ)": 5.1, "rev-vdW-DF2": 5.6, "RPBE": null, "ωB97M-V": 4.6}, "spread_in_decades": 1.0}]}]}, "states": {"about": "All of these are r²SCAN+rVV10's, unless a key names another method. An atom's number is its place in the cell, and a bonded neighbour is any atom within about 1.3 times the sum of the covalent radii, which at a saddle can be a mere contact. Energies count from the surface before the step, with any arriving gas far away. An imaginary wavenumber is from DFT's curvature along a direction that the optimiser's model gave, so its size is a lower limit. A slab's gap and edges are those of the whole thin slab at its k-points, surface states and underside included, so they aren't the material's own. Where a molecule has no bound empty level, its LUMO is a state of its box. The dipole is the whole cell's, and is positive where its positive end is on top.", "in_order": [{"state": "the surface before the step", "is": "a minimum", "lengths_Å": {"F145–Hf24": 1.91}, "bonded_neighbours_Å": {"Hf24": "F144 1.88, F145 1.91, F123 2.11, F118 2.12, F132 2.16, F117 2.19, F133 2.23", "Hf30": "F148 1.87, F128 2.01, F134 2.02, F117 2.02, F139 2.04, F109 2.11", "F145": "Hf24 1.91"}, "bader_charges_e": {"Hf24": 2.9, "Hf30": 2.91, "F145": -0.7}, "gap_eV": {"r²SCAN+rVV10": 6.05, "HSE06-D3(BJ)": 7.61}, "band_edges_from_the_vacuum_eV": {"r²SCAN+rVV10": {"highest_filled": -10.83, "lowest_empty": -4.78}, "HSE06-D3(BJ)": {"highest_filled": -11.99, "lowest_empty": -4.38}}, "dipole_e_Å": 0.0}, {"state": "the arriving gas", "is": "a molecule of SiI₄", "lengths_Å": {"Si161–I164": 2.44}, "bonded_neighbours_Å": {"Si161": "I165 2.44, I162 2.44, I163 2.44, I164 2.44", "I164": "Si161 2.44"}, "bader_charges_e": {"Si161": 2.04, "I164": -0.51}, "homo_lumo_gap_eV": {"r²SCAN+rVV10": 3.63, "HSE06-D3(BJ)": 4.26}}, {"state": "the adsorbed complex", "is": "a minimum off the path, the lowest that was found with the gas whole, which may lie at another site", "energy_eV": -0.7, "lengths_Å": {"Si161–I164": 2.52, "I164–Hf30": 3.24, "I164–F117": 3.11}, "bonded_neighbours_Å": {"Hf30": "F148 1.88, F128 2.04, F134 2.04, F117 2.05, F139 2.07, F109 2.10, I164 3.24", "F117": "Hf30 2.05, Hf24 2.11", "Si161": "I163 2.41, I165 2.42, I162 2.43, I164 2.52", "I164": "Si161 2.52, Hf30 3.24"}, "bader_charges_e": {"Hf30": 2.88, "F117": -0.76, "Si161": 2.01, "I164": -0.43, "sum over the atoms from the gas": 0.18}, "gap_eV": {"r²SCAN+rVV10": 3.03, "HSE06-D3(BJ)": 3.88}, "dipole_e_Å": 0.66}, {"state": "the path's start", "is": "a minimum", "energy_eV": -0.51, "lengths_Å": {"I164–Hf30": 3.07, "Si161–F145": 3.6, "Si161–I164": 2.55, "F145–Hf24": 1.92}}, {"state": "the saddle", "is": "a saddle", "energy_eV": 0.18, "lengths_Å": {"I164–Hf30": 2.92, "Si161–F145": 1.85, "Si161–I164": 2.88, "F145–Hf24": 2.11}, "angles_deg": {"Si161–I164–Hf30": 107, "I164–Si161–F145": 76, "Hf24–F145–Si161": 149}, "imaginary_wavenumber_per_cm": 31, "bonded_neighbours_Å": {"Hf24": "F144 1.88, F118 2.05, F117 2.06, F123 2.06, F145 2.11, F132 2.12, F133 2.18", "Hf30": "F148 1.88, F109 2.05, F134 2.07, F128 2.08, F117 2.11, F139 2.15, I164 2.92", "F145": "Si161 1.85, Hf24 2.11", "Si161": "F145 1.85, I162 2.42, I163 2.47, I165 2.50, I164 2.88", "I164": "Si161 2.88, Hf30 2.92"}, "bader_charges_e": {"Hf24": 2.93, "Hf30": 2.83, "F145": -0.87, "Si161": 2.03, "I164": -0.42}, "gap_eV": {"r²SCAN+rVV10": 2.35, "HSE06-D3(BJ)": 3.02}, "dipole_e_Å": 0.29}, {"state": "the path's end", "is": "a minimum", "energy_eV": -0.69, "lengths_Å": {"I164–Hf30": 2.74, "Si161–F145": 1.67, "Si161–I164": 4.31, "F145–Hf24": 2.27}, "bonded_neighbours_Å": {"Hf24": "F144 1.89, F117 2.00, F118 2.02, F123 2.04, F132 2.11, F133 2.14, F145 2.27", "Hf30": "F148 1.91, F128 2.09, F109 2.11, F139 2.15, F134 2.15, F117 2.18, I164 2.74", "F145": "Si161 1.67, Hf24 2.27", "Si161": "F145 1.67, I165 2.40, I162 2.40, I163 2.41", "I164": "Hf30 2.74"}, "bader_charges_e": {"Hf24": 2.93, "Hf30": 2.77, "F145": -0.88, "Si161": 2.41, "I164": -0.55}, "gap_eV": {"r²SCAN+rVV10": 2.78, "HSE06-D3(BJ)": 3.64}, "dipole_e_Å": 0.77}, {"state": "the surface after the step", "is": "a minimum", "lengths_Å": {"I164–Hf30": 2.71}, "bonded_neighbours_Å": {"Hf24": "F144 1.87, F117 1.97, F118 1.99, F123 2.03, F133 2.09, F132 2.10", "Hf30": "F148 1.90, F128 2.07, F139 2.12, F109 2.15, F134 2.16, F117 2.29, I164 2.71", "I164": "Hf30 2.71"}, "bader_charges_e": {"Hf24": 2.91, "Hf30": 2.75, "I164": -0.51}, "gap_eV": {"r²SCAN+rVV10": 2.63, "HSE06-D3(BJ)": 3.49}, "band_edges_from_the_vacuum_eV": {"r²SCAN+rVV10": {"highest_filled": -7.41, "lowest_empty": -4.77}, "HSE06-D3(BJ)": {"highest_filled": -7.86, "lowest_empty": -4.37}}, "dipole_e_Å": 0.01}, {"state": "the leaving gas", "is": "a molecule of SiI₃F", "lengths_Å": {"Si161–F145": 1.58}, "bonded_neighbours_Å": {"F145": "Si161 1.58", "Si161": "F145 1.58, I162 2.42, I165 2.42, I163 2.42"}, "bader_charges_e": {"F145": -0.87, "Si161": 2.5}, "homo_lumo_gap_eV": {"r²SCAN+rVV10": 4.15, "HSE06-D3(BJ)": 4.78}}]}, "structures": {"about": "Positions in Å of the reacting groups and the atoms that hold them, with the vacuum along +z. The minima and saddles are r²SCAN+rVV10's. The slab is periodic in its plane, so two bonded atoms may be printed a cell apart.", "the path's start": "Hf24 2.92 2.66 17.85; Hf30 4.29 6.52 17.88; F109 5.39 5.96 16.27; F117 3.92 4.49 18.09; F118 4.89 2.47 17.04; F123 2.83 1.18 16.37; F128 5.76 7.97 17.88; F132 2.27 3.65 16.07; F133 1.29 1.20 18.33; F134 3.41 8.30 17.31; F139 2.80 6.05 16.42; F144 3.69 1.76 19.32; F145 1.53 3.72 18.63; F148 5.16 6.17 19.51; Si161 1.92 5.41 21.79; I162 3.90 4.05 21.81; I163 -0.11 4.12 21.66; I164 1.91 6.95 19.76; I165 1.87 6.96 23.66", "the saddle": "Hf24 3.04 2.60 17.86; Hf30 4.29 6.52 17.86; F109 5.44 5.93 16.28; F117 3.95 4.45 17.99; F118 4.89 2.44 16.99; F123 2.84 1.27 16.30; F128 5.75 7.99 17.88; F132 1.97 3.72 16.40; F133 1.19 1.51 18.21; F134 3.43 8.31 17.24; F139 2.89 6.04 16.30; F144 3.69 1.34 19.08; F145 2.02 3.61 19.40; F148 5.29 6.07 19.39; Si161 1.96 4.19 21.16; I162 4.30 3.73 21.61; I163 0.46 2.27 21.59; I164 1.94 6.61 19.60; I165 1.15 5.64 23.02", "the path's end": "Hf24 3.03 2.56 17.84; Hf30 4.34 6.47 17.88; F109 5.33 6.07 16.06; F117 3.66 4.42 18.20; F118 4.87 2.56 17.00; F123 2.91 1.21 16.31; F128 5.75 8.00 18.08; F132 1.99 3.64 16.36; F133 1.20 1.51 18.19; F134 3.53 8.30 17.08; F139 2.83 5.98 16.44; F144 3.77 1.35 19.08; F145 2.01 3.27 19.74; F148 5.84 5.55 18.62; Si161 2.03 2.96 21.38; I162 4.27 3.50 22.06; I163 1.52 0.62 21.65; I164 2.83 7.01 20.10; I165 0.29 4.37 22.23"}, "notes_on_the_results": {"doubts": ["This path leaves the surface 0.38 eV above its lowest form, so its reaction energy, and any rise to its products, overstate what the exchange has to cost."]}, "run_times": ["search for a molecule's low forms with the learned potential OrbMol-v2, 2 runs (5 atoms): 11 to 13 s each on 8 vCPUs (AMD EPYC).", "search for the step's paths with the learned potential PET-MAD and D3(BJ) (165 atoms): 6,153 s on 16 vCPUs (Intel Xeon).", "r²SCAN+rVV10 relaxation, with the learned potential PET-MAD choosing the steps, 10 runs (160 to 165 atoms): 63 to 559 s each on 16 vCPUs (AMD EPYC, Intel Xeon).", "r²SCAN+rVV10 single point, with a search for lower electronic states, 13 runs (160 to 165 atoms): 169 to 384 s each on 16 vCPUs (AMD EPYC, AMD EPYC 9755, Intel Xeon, Intel Xeon 6975P-C).", "r²SCAN+rVV10 relaxation of a molecule in the DFT code, with the learned potential PET-MAD choosing the steps, 3 runs (5 atoms): 17 to 27 s each on 8 vCPUs (AMD EPYC, AMD EPYC 9755).", "r²SCAN+rVV10 single point of a molecule in the DFT code, with a search for lower electronic states, 5 runs (5 atoms): 21 to 43 s each on 8 vCPUs (AMD EPYC, AMD EPYC 9755).", "r²SCAN+rVV10 search for saddles and their ends in the DFT code, with the learned potential PET-MAD choosing the steps (165 atoms): 5,012 s on 16 vCPUs (Intel Xeon).", "rev-vdW-DF2 single point of a molecule in the DFT code, with a search for lower electronic states, 4 runs (5 atoms): 13 to 25 s each on 8 vCPUs (AMD EPYC).", "RPBE single point of a molecule in the DFT code, with a search for lower electronic states, 4 runs (5 atoms): 8 to 13 s each on 8 vCPUs (AMD EPYC).", "HSE06-D3(BJ) single point of a molecule in the DFT code, with a search for lower electronic states, 3 runs (5 atoms): 11 to 17 s each on one H200.", "ωB97M-V single point of a molecule in the DFT code, with a search for lower electronic states, 3 runs (5 atoms): 13 to 20 s each on one H200.", "HSE06-D3(BJ) single point of a molecule in the DFT code, with a search for lower electronic states (5 atoms): 26 s on 8 vCPUs (AMD EPYC).", "ωB97M-V single point of a molecule in the DFT code, with a search for lower electronic states (5 atoms): 80 s on 8 vCPUs (AMD EPYC).", "rev-vdW-DF2 single point, with a search for lower electronic states, 2 runs (160 atoms): 76 to 107 s each on 16 vCPUs (AMD EPYC).", "RPBE single point, with a search for lower electronic states, 2 runs (160 atoms): 57 to 114 s each on 16 vCPUs (AMD EPYC).", "HSE06-D3(BJ) single point, with a search for lower electronic states, 2 runs (160 atoms): 23 to 29 s each on one H200.", "ωB97M-V single point, with a search for lower electronic states, 2 runs (160 atoms): 69 to 72 s each on one H200.", "rev-vdW-DF2 single points on 4 structures in the DFT code, with a search for lower electronic states (165 atoms): 333 s on 16 vCPUs (AMD EPYC).", "RPBE single points on 4 structures in the DFT code, with a search for lower electronic states (165 atoms): 576 s on 16 vCPUs (Intel Xeon).", "HSE06-D3(BJ) single points on 4 structures in the DFT code, with a search for lower electronic states (165 atoms): 109 s on one H100.", "ωB97M-V single points on 4 structures in the DFT code, with a search for lower electronic states (165 atoms): 289 s on one H100.", "r²SCAN+rVV10 force constants by finite differences in the DFT code, 5 runs (160 to 165 atoms): 808 to 1,516 s each on 16 vCPUs (AMD EPYC, Intel Xeon).", "r²SCAN+rVV10 force constants by finite differences in the DFT code, 2 runs (5 atoms): 80 to 96 s each on 8 vCPUs (AMD EPYC).", "search for bound states with the learned potential PET-MAD and D3(BJ) (165 atoms): 329 s on 16 vCPUs (Intel Xeon).", "search for low forms with the learned potential PET-MAD and D3(BJ) (160 atoms): 1,399 s on 16 vCPUs (Intel Xeon).", "r²SCAN+rVV10 relaxation of a molecule in the DFT code, with the learned potential OrbMol-v2 choosing the steps, 2 runs (5 atoms): 15 to 18 s each on 16 vCPUs (AMD EPYC)."]}